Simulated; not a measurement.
{"formula": "Cs2Li2PuO6", "space_group": "R-3m", "property": "refractive index and optical absorption", "method": {"name": "r²SCAN by independent particles, moved to HSE06's gap, without excitons, local fields, phonons or spin–orbit coupling", "program": "dft", "known_error": "In our tests on 54 crystals with direct gaps over 1.2 eV, it missed the refractive index measured below the gap by 3% on average, while Abbe numbers were about a quarter too high, and absorption near the edge was often only half the measured."}, "notes": ["The onsets share the error of HSE06's gap. In our three tests on gaps that end in an empty f level, HSE06 without spin–orbit coupling lay 0 to 1.1 eV above the measured optical gap.", "Coordinates of k are in the reciprocal axes of the conventional cell.", "The remaining notes are on the crystal's structure and ground state.", "The ground state's two gaps alone don't show whether spin–orbit coupling has inverted the bands.", "Where empty 5f levels set the gap, that in r²SCAN can be far narrower than a hybrid functional's, and we haven't tested it against measurement.", "With spin–orbit coupling a gap in r²SCAN is usually too narrow, unless the bands are inverted, so it needn't be nearer the real one than the gap without."], "caution": "Some of these results are doubtful; see the notes after them.", "structure": {"cell": {"a": 5.979, "c": 18.497}, "sites": [["Cs", "6c", 0, 0, 0.2161], ["Li", "6c", 0, 0, 0.394], ["Pu", "3a", 0, 0, 0], ["O", "18h", 0.1531, 0.8469, 0.0626]], "relaxed_in": "r²SCAN", "starting_structure": "a calculated one from the Alexandria database"}, "values": {"refractive_index_at_long_wavelengths": 1.94, "electronic_permittivity": 3.77, "refractive_index_at_589_nm": 2.03, "refractive_index_at_589_nm_by_polarisation": {"across c": 2.02, "along c": 2.03}, "birefringence_at_long_wavelengths": 0.014, "birefringence_at_589_nm": 0.01, "abbe_number": null, "onset_of_direct_absorption_at_1_per_μm_eV": 3.63, "onset_above_band_gap_eV": 1.13, "onset_of_direct_absorption_at_10_per_μm_eV": 3.7, "direct_absorption_at_589_nm_per_μm": 0, "efficiency_of_an_ideal_solar_cell_0.5_μm_thick_by_direct_absorption_percent": 3.0}, "ground_state": {"method": "r²SCAN", "program": "dft", "energy_above_hull_meV_per_atom": 107, "magnetic_order": "none"}, "notes_on_the_results": {"notes": ["Every transition is moved up by 1.82 eV, which makes the least direct gap 2.50 eV, as in HSE06. That is also its band gap.", "The transition across r²SCAN's least direct gap, at a point near k = (0.34, 0, 0.57), is forbidden or nearly so: its Kane energy 2|p|²/m is under 0.01 eV. No transition at that point up to 3.0 eV higher has a mean Kane energy of 1 eV.", "Direct absorption that is under 1 per μm, but can still matter in a thick piece, begins at the least direct gap of 2.50 eV.", "The polarisations' onsets lie close together: their spread, from where one reaches 1 per μm to where all do, is 0.01 eV.", "Up to 10 eV, the mean ε₂, smoothed by 0.1 eV, has peaks of 6.2 at 4.1 eV, 3.1 at 6.2 eV, 5.7 at 7.4 eV and 9.1 at 8.8 eV.", "The mean index rises by 0.0841 from 656 to 486 nm, for an Abbe number of 12.2, which doesn't count, since the crystal absorbs at or near those wavelengths.", "Sunlight (AM1.5G) offers 6.2 mA/cm² above the band gap of 2.50 eV, of which a film 500 nm thick on a mirror, with no reflection at its front, absorbs 1.5. With only the radiative loss of a perfect absorber with that gap, a film's efficiency would be 3.0%. That is as uncertain as the absorption near the edge.", "The shift exceeds the gap that it corrects, so the strength of the absorption near the edge is uncertain. If p, d or f levels of Pu form a band edge, spin–orbit coupling mixes them, which can brighten a weak or forbidden transition, though not one that parity forbids. r²SCAN misplaces the f levels of Pu, so the transitions from or to them are unreliable.", "Spin–orbit coupling, which is left out, narrows the least direct gap by 0.44 eV, and may move the onsets by as much. The absorption at 589 nm could then be much stronger. A solar cell's efficiency could be far from this one."]}, "run_times": {"this_property": ["HSE06 single point with band energies (11 atoms, 108 k-points, bands at 3 k-points): 2.1 min on 16 vCPUs (Intel Xeon).", "r²SCAN single point with independent-particle optics, 2 runs (11 atoms, 196 k-points): 22 s (1 k-point for the optics, 28 empty bands) and 3.3 min (51 empty bands, k·p interpolation between the k-points) on 4 vCPUs (Intel Xeon).", "Together these used 48 vCPU-minutes."]}}